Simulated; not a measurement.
{"formula": "InSiTe", "space_group": "R-3m", "property": "large polarons", "method": {"name": "r²SCAN+rVV10, by Fröhlich's model and Feynman's solution of it, from the band masses, the Born charges and the vibrations at Γ, with the response to a field in r²SCAN", "program": "dft", "known_error": "In our tests on six simple semiconductors and halides, the electrons' coupling lay within 20% of the value that follows from measurements in five (listed by Devreese, arXiv:cond-mat/0004497) and was half of it in CuCl (whose measured phonon we took from memory), and holes, edges of d or f bands and compounds of Pb, Bi or Po weren't tested."}, "notes": ["Spin–orbit coupling is left out. Where an edge is made of the levels of In or Te, other than s levels, it can change that carrier's mass severalfold, and the other values change with the mass.", "Masses are in electron masses, at the polar phonons' energy from each band edge, and α is the Fröhlich coupling. The model leaves out short-range forces, which can trap a carrier whatever its α.", "Here k is in the reciprocal vectors of the cell that is given.", "The remaining notes are on the crystal's structure and ground state.", "Without spin–orbit coupling, a narrow gap in r²SCAN+rVV10 of a compound of Sb, Te, Hg or Tl can be too wide as well as too narrow.", "With spin–orbit coupling a gap in r²SCAN+rVV10 is usually too narrow, so it needn't be nearer the real one than the gap without."], "caution": "Some of these results are doubtful; see the notes after them.", "values": {"electron_frohlich_coupling": 0.149, "electron_polaron_binding_meV": 3.0, "electron_polaron_mass_m_e": 0.14, "hole_frohlich_coupling": 0.26, "hole_polaron_binding_meV": 5.2, "hole_polaron_mass_m_e": 0.25, "mean_longitudinal_polar_phonon_meV": 20}, "structure": {"cell": {"a": 4.104, "c": 36.788}, "sites": [["In", "6c", 0, 0, 0.2463], ["Si", "6c", 0, 0, 0.1761], ["Te", "6c", 0, 0, 0.3799]], "relaxed_in": "r²SCAN+rVV10", "starting_structure": "a guess, made by putting other elements into a structure that a learned potential had relaxed, and scaling its cell"}, "ground_state": {"method": "r²SCAN+rVV10", "program": "dft", "energy_above_hull_meV_per_atom": 100, "magnetic_order": "none"}, "notes_on_the_results": {"notes": ["ε∞ is 9.52 and ε₀ is 11.1, and 1/ε∞ − 1/ε₀, as a mean over directions, is 0.0148. The longitudinal polar modes that screen most lie at about 20 meV.", "Electrons, at the zone-boundary point k = (0, 0, 1.5): the conductivity mass is 0.14, and α uses ⟨√m⟩² = 0.18. Summed over the polar modes, α is 0.15, and with a mean phonon of 20 meV the length √(ħ/2mω) is 32.7 Å. The polaron is bound by 3.0 meV, and its mass is 0.14. With the band's anisotropy, the coupling is taken to add to the polaron's mass as α = 0.20 would in a round band. By direction and band, the masses run from about 0.098 to 1.4 or more, so one mass stands for them only roughly. At 0.26 Å⁻¹ from this edge the band is still within 0.03 eV of it, where even the heaviest fitted mass would put it 0.18 eV away. So the band is flatter along that way than the model takes it to be, or has another valley there, and these carriers' values are rough. Another valley at a point near k = (0, 0.49, 0.71), 0.11 eV further from the gap, is left out.", "Holes, at the zone-boundary point k = (0, 0, 1.5): the conductivity mass is 0.23, and α uses ⟨√m⟩² = 0.37. Summed over the polar modes, α is 0.26, and with a mean phonon of 20 meV the length √(ħ/2mω) is 22.7 Å. The polaron is bound by 5.2 meV, and its mass is 0.25. With the band's anisotropy, the coupling is taken to add to the polaron's mass as α = 0.38 would in a round band. By direction and band, the masses run from about 0.085 to 1.2 or more, so one mass stands for them only roughly.", "With so narrow a calculated gap, ε∞ and a light band's mass can be far off, and the polarons' values with them.", "The remaining notes are on the crystal's structure and ground state.", "The crystal's relaxation moved far from the starting structure."]}, "run_times": {"this_property": ["r²SCAN+rVV10 finite-difference Γ-point phonons with their ground state (6 atoms, 256 k-points): 23 s on 16 vCPUs (AMD EPYC).", "r²SCAN DFPT permittivity and Born charges with their ground state (6 atoms, 256 k-points, further k-points of its own for the field's response): 61 s on 16 vCPUs (AMD EPYC).", "r²SCAN+rVV10 single point with band energies, 4 runs (6 atoms, 128 k-points): from 6 s (bands at 5 k-points) to 13 s (bands at 56 k-points) on 4 vCPUs (AMD EPYC), summing to 32 s.", "Together these used 25 vCPU-minutes."]}}